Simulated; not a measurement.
{"formula": "Ti6AlGe", "space_group": "P-6m2", "property": "plasma frequency and Fermi velocity", "method": {"name": "r²SCAN", "program": "The DFT code and BoltzTraP2 26.3.1", "known_error": "In our tests on 28 metals, its plasma frequencies missed the measured ones by 13% in the median and were mostly too high, most of all in the magnets Fe and FeSn, at 1.7 and 2.6 times the measured."}, "notes": ["BoltzTraP2 interpolated the bands from 330 irreducible k-points. The sums over the Fermi surface are at 300 K, without spin–orbit coupling. The plasma frequency is Drude's, unscreened. All electrons are taken to have one mean free path λ, which isn't calculated. Correlations that make electrons heavier are left out."], "values": {"plasma_frequency_eV": 2.44, "rms_fermi_velocity_1e5_m_per_s": 2.45, "resistivity_times_mean_free_path_1e-16_ohm_m2": 22.2, "lowest_plasma_frequency_eV": 2.13, "highest_plasma_frequency_eV": 2.97, "resistivity_times_mean_free_path_along_best_axis_1e-16_ohm_m2": 15.1, "resistivity_times_mean_free_path_along_worst_axis_1e-16_ohm_m2": 29.2}, "structure": {"cell": {"a": 5.707, "c": 4.605}, "sites": [["Ti", "3j", 0.4954, 0.5046, 0], ["Ti", "3k", 0.8365, 0.1635, 0.5], ["Al", "1a", 0, 0, 0], ["Ge", "1d", "1/3", "2/3", 0.5]], "relaxed_in": "r²SCAN", "starting_structure": "a calculated one from the Alexandria database"}, "ground_state": {"method": "r²SCAN", "program": "dft", "energy_above_hull_meV_per_atom": 34, "magnetic_order": "none"}, "notes_on_the_results": {"notes": ["The plasma frequency is 2.13 eV in the ab plane and 2.97 along c, with a root mean square of 2.44. On their own k-mesh, these sums have 0.62 states per eV and atom at the Fermi level.", "The resistivity times λ is 29.2 × 10⁻¹⁶ Ω m² in the ab plane and 15.1 along c, with a harmonic mean of 22.2."]}, "run_times": {"this_property": ["r²SCAN single point with band energies, 2 runs (8 atoms, 441 k-points): 15 s (bands at 60 k-points) and 19 s (bands at 152 k-points) on 4 vCPUs (AMD EPYC).", "r²SCAN single point with band energies, 3 runs (8 atoms, 441 k-points): from 9 s (bands at 330 k-points) to 16 s (bands at 320 k-points) on 16 vCPUs (AMD EPYC), summing to 39 s.", "BoltzTraP2, band interpolation and Boltzmann transport, 3 runs (8 atoms, 8 bands): from 4 s (60 irreducible k-points) to 5 s (330 irreducible k-points) on 4 vCPUs (Intel Xeon), summing to 13 s.", "Together these used 14 vCPU-minutes."]}}